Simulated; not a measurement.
{"formula": "Ba2LaNbO6", "space_group": "C2/m", "property": "surface energy and band edges", "of": {"face": "(1 1 1)", "termination": "O, with O at 0.30 Å and O at 1.19 Å beneath it as cut"}, "method": {"name": "r²SCAN on a slab, with HSE06 for the band edges that are marked so", "program": "dft", "known_error": "In our tests on ten faces, ionisation energies were on average 0.4 eV off in HSE06 and 0.8 in r²SCAN, and up to 1.1 and 1.7 too low (MgO), and seven faces' affinities 0.3 and 0.4 eV off on average, and up to 0.9 and 1.2; the surface energy is untested."}, "notes": ["The band edges are the crystal's own, and leave out the face's states in the gap.", "The cut parts a slightly buckled plane of atoms, and a face that ends in the whole plane can have very different values.", "The cut breaks 11.4 Ba–O (2.78 to 3.28 Å), 3.8 La–O (2.39 Å) and 3.8 Nb–O (2.00 Å) bonds per nm², besides 7.6 Ba–O (3.39 Å) contacts, for the two new faces together.", "The slab is bare and stoichiometric. A learned potential (PET-OMat) chose its cut and starting positions, from which r²SCAN relaxed it, with its middle held. A reconstruction may have been missed.", "The remaining notes are on the crystal's structure and ground state.", "In a wide-gap oxide of Ti, V, Nb, Ta, Mo or W, the gap in r²SCAN is typically 0 to 15% below the measured edge of absorption, by our tests."], "structure": {"cell": {"a": 10.529, "b": 6.092, "c": 6.171, "beta": 125.13}, "sites": [["Ba", "4i", 0.2478, 0, 0.7407], ["La", "2a", 0, 0, 0], ["Nb", "2d", 0, 0.5, 0.5], ["O", "4i", 0.2738, 0, 0.2012], ["O", "8j", 0.0402, 0.2687, 0.3152]], "relaxed_in": "r²SCAN", "starting_structure": "a measured one from the Crystallography Open Database", "slab": {"atoms": 60, "thickness_A": 18.4, "surface_cell": {"a": 6.08, "b": 8.67, "gamma": 90.1}}}, "values": {"surface_energy_J_per_m2": 0.84, "ionisation_energy_eV": 5.56, "electron_affinity_eV": 1.96, "ionisation_energy_hse06_eV": 6.23, "electron_affinity_hse06_eV": 1.65, "gap_at_face_eV": 3.47, "filled_surface_states_above_valence_top_eV": 0.13, "tensile_surface_stress_averaged_over_directions_N_per_m": 0.2, "outer_atoms_move_out_from_slab_middle_A": {"O": -0.46}}, "ground_state": {"method": "r²SCAN", "program": "dft", "energy_above_hull_meV_per_atom": 0, "magnetic_order": "none"}, "run_times": {"this_property": ["The learned potential PET-OMat, first guess at the structure, which DFT may not use (10 atoms): 8 s on 4 vCPUs (Intel Xeon).", "The learned potential PET-OMat, screening and relaxations of candidate slabs, 3 runs (at most 128 atoms): from 52 s (1 face) to 6.5 min (12 faces) on 16 vCPUs (Intel Xeon), summing to 8.8 min.", "r²SCAN relaxation in a fixed cell, 6 runs (cell with vacuum): from 23 s (30 atoms, 9 k-points, 5 steps) to 59 s (80 atoms, 6 k-points, 9 steps) on 16 vCPUs (AMD EPYC), summing to 4.3 min.", "r²SCAN single point, 11 runs: from 18 s (10 atoms, 1,053 k-points) to 66 s (40 atoms, 81 k-points, cell with vacuum) on 16 vCPUs (AMD EPYC), summing to 5.7 min.", "r²SCAN single point, 6 runs: from 10 s (10 atoms, 80 k-points) to 46 s (40 atoms, 4 k-points, cell with vacuum) on 4 vCPUs (AMD EPYC), summing to 2.0 min.", "r²SCAN single point with band energies, 3 runs (cell with vacuum): from 48 s (50 atoms, 16 k-points, bands at 20 k-points) to 59 s (60 atoms, 12 k-points, bands at 20 k-points) on 16 vCPUs (AMD EPYC), summing to 2.7 min.", "r²SCAN single point with band energies, 2 runs (10 atoms, bands at 1 k-point): 6 s (3×3×3 k-mesh) and 7 s (48 k-points) on 4 vCPUs (AMD EPYC).", "HSE06 single point with band energies (10 atoms, 3×3×3 k-mesh, bands at 6 k-points): 12 s on 16 vCPUs (AMD EPYC).", "HSE06 single point, 3 runs (4 k-points, cell with vacuum): from 6.2 min (30 atoms) to 1.7 h (60 atoms) on 16 vCPUs (AMD EPYC), summing to 2.0 h.", "Together these used 38 vCPU-hours.", "These runs were for 4 cuts of its faces together."]}}